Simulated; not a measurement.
{"material": "amorphous SiO₂/largely crystalline HfO₂ with an oxide layer of 50% Dy and 50% Zr, at 10.9×10¹⁴ cations/cm²", "family": "thinner and thicker dipole layers between amorphous silica and largely crystalline hafnia", "design": {"dopant": "Dy", "codopant": "Zr", "share": 50, "cations": 12}, "added_cations_1e14_per_cm2": {"Dy": 5.44, "Zr": 5.44}, "method": "Learned potentials made this structure. NEP89 quenched the two films, and PET-MAD relaxed them, and then, with every mass set to 25 u, melted the middle of the stack at 5000 K, held it at 3200 K for 4.5 ps, cooled it to 1400 K in 9 ps and then to 100 K, and relaxed it. r²SCAN in our DFT code at 500 eV (PAW, Γ point, dipole correction) then relaxed it for up to 12 steps, towards 0.12 eV/Å. Atoms tagged 0 stayed where the potentials put them, and those tagged 2 moved as one body. The undoped stacks' and crystalline oxides' values were calculated beforehand in our DFT code, with the same PAW files. A threshold shift is the vacuum step of a blank, which is the same stack with a layer of HfO₂, less this stack's. The learned potential is poor for open 4f shells, so it melted Y in place of Dy, and only the DFT relaxation tells the two apart. There Dy is trivalent, with its 4f electrons held in the core, so their levels are left out of the gap. The blank's layer has as many cations as this one. What HSE06 adds to the blank is taken from a blank with eight. No cell was tested for whether bonds still join the silica to the hafnia.", "check_against_measurements": "At this dose the method failed its check. With La, Al and Y, mean shifts from the blank were 0.37 V off, where predicting no shift gives 0.29, though the three came out in the measured order. From the stack with no layer, which wasn't the check's zero, they were 0.20 V off. The measured values were interpolated or scaled from other doses, and the other elements and quantities are unchecked at this one. Measured with Dy alone, in other stacks: about −0.25 V from a 1 nm cap, of which an unknown share reached the interface (Van Elshocht et al., Journal of Vacuum Science and Technology B 27, 209, 2009). No measured shift was compared for Zr.", "limits": "There is no silicon channel, gate metal or fixed charge, and the layer was put at the interface by hand. The potentials have no explicit long-range electrostatics. PET-MAD's energies favour large dipoles more than r²SCAN's do, so it probably exaggerates differences between layers. The slab's free faces can set its gap. The melt's height is fixed by an assumed volume for each oxide, which the added thickness mostly repeats.", "note": "This is one small glass. Its step scatters from glass to glass by 0.6 to 1.2 V, depending on the layer, so only the mean of many is a prediction. A state's shares are as our DFT code divides it among the atoms, and another division would give other shares.", "caution": "Some of these results are doubtful; see the notes after them.", "zero_of_the_shifts": "The blank only adds HfO₂ to HfO₂, which should shift nothing, yet its vacuum step lies 0.41 ± 0.05 V from that of the stack with no layer, for an unknown cause. So the zero of these shifts is unsure by about that much, and those from the blank were mostly more negative than the measured ones. This layer's mean shift is negative from the blank and positive from the stack with no layer, so the calculation doesn't show which way it moves a threshold.", "threshold_shift_of_all_cells_V": {"mean": -0.297, "standard_error": 0.068, "cells": 128, "mean_from_the_stack_with_no_layer": 0.113}, "r2SCAN": {"vacuum_step_hafnia_less_silica_eV": -2.542, "slab_gap_eV": 3.2, "highest_filled_state_shares": {"O": 0.95, "Si": 0.04, "Hf": 0.0, "Zr": 0.0, "Dy": 0.01}, "lowest_empty_state_shares": {"O": 0.43, "Si": 0.0, "Hf": 0.56, "Zr": 0.0, "Dy": 0.0}, "threshold_shift_V": 0.703, "largest_force_left_eV_per_angstrom": 0.1, "dopants": {"Dy": {"effective_coordination_number": 5.37, "oxygen_bond_angstrom": 2.284, "share_of_its_oxygens_on_Si": 0.39, "share_of_its_oxygens_on_Hf": 0.58}, "Zr": {"effective_coordination_number": 5.14, "oxygen_bond_angstrom": 2.064, "share_of_its_oxygens_on_Si": 0.33, "share_of_its_oxygens_on_Hf": 0.46}}, "Si_O_Si_bridges": 40, "oxygens_on_one_Si": 16, "O_O_bonds": 0}, "structure_from_the_learned_potentials": {"cell_angstrom": [10.5, 10.5, 31.0], "elements": "O O O O O Si Si O O O O O O O Si O O Si O O O Si Si Si Si O O Si O O O Si O Si O O O O O O O Si O O O Si O Si O O Si Si O O Si O Si O O Si Si O O O Si O Si O O Si O Si O O O O Hf Hf O Hf Hf O O O O O O O O Hf O O Hf Hf O Hf O Hf Hf O O O Hf O Hf Hf O Hf O Hf O O O O Hf O Hf Hf O Hf O Hf O Hf O O O O O O O O O O O O O O O Hf Hf Hf O O O O Zr Zr Dy O Zr Dy O O O O O O O Dy Zr O O Dy O O O Dy Zr O O Zr O O O Dy O", "tags": "000100001100000111100001011101001111100100100110101111101101001110011110211212212211111222212122211111211222112122121222111211122212112221212112111111111111111111111111111111111", "positions_angstrom": [[8.595, 2.858, 5.456], [7.49, 2.323, 7.766], [4.572, 2.184, 8.05], [2.163, 8.795, 10.54], [8.938, 7.068, 8.707], [7.246, 3.088, 6.357], [4.482, 1.883, 6.461], [7.182, 4.684, 6.639], [6.066, 10.272, 14.942], [3.282, 0.736, 9.867], [0.291, 10.341, 8.12], [3.583, 8.041, 6.004], [9.866, 8.601, 6.414], [5.073, 6.066, 6.568], [10.054, 2.414, 6.058], [3.548, 5.103, 10.123], [3.543, 8.45, 14.312], [4.554, 1.704, 9.583], [4.588, 2.886, 10.657], [5.875, 2.416, 5.777], [7.478, 7.368, 6.605], [3.532, 6.531, 6.608], [8.811, 2.454, 8.688], [5.767, 10.383, 11.202], [6.568, 6.095, 7.142], [8.799, 3.604, 9.8], [10.214, 4.302, 12.114], [5.388, 0.954, 14.077], [2.935, 6.519, 8.128], [1.346, 9.659, 13.289], [10.207, 0.818, 5.72], [3.209, 9.513, 6.591], [4.762, 9.246, 10.587], [0.87, 3.142, 12.381], [0.682, 1.516, 15.654], [8.736, 7.535, 16.052], [9.015, 1.131, 9.594], [2.65, 5.409, 5.794], [6.499, 6.269, 8.763], [6.124, 2.497, 14.088], [4.184, 0.282, 6.216], [2.167, 3.931, 6.335], [1.092, 5.887, 9.887], [8.343, 9.506, 8.233], [10.048, 2.59, 7.668], [7.742, 6.676, 9.745], [7.666, 3.641, 12.265], [9.527, 10.202, 9.13], [4.101, 4.361, 12.761], [0.786, 3.398, 5.632], [1.944, 8.43, 14.074], [1.208, 3.04, 15.499], [9.659, 9.272, 10.474], [5.925, 0.917, 9.962], [3.596, 3.982, 11.268], [2.064, 4.099, 7.969], [3.317, 9.59, 9.806], [0.204, 4.256, 15.973], [1.741, 9.798, 5.996], [8.797, 4.24, 11.285], [8.673, 8.107, 7.438], [3.147, 9.31, 8.194], [8.398, 5.766, 10.91], [7.363, 7.945, 10.661], [8.338, 8.931, 11.504], [3.262, 2.797, 5.93], [2.335, 5.307, 9.04], [9.103, 10.41, 15.636], [8.616, 2.247, 17.553], [7.67, 3.183, 13.843], [7.304, 10.148, 11.729], [0.245, 10.005, 6.53], [3.847, 2.666, 25.478], [4.874, 2.633, 21.709], [3.003, 6.183, 21.664], [1.405, 2.665, 25.538], [8.777, 0.728, 21.42], [2.555, 4.415, 25.113], [9.055, 7.914, 23.524], [1.996, 8.237, 17.57], [10.466, 6.164, 24.014], [9.096, 9.67, 25.474], [5.189, 7.583, 20.316], [2.405, 3.952, 19.56], [3.579, 7.082, 17.011], [7.784, 7.486, 19.525], [10.083, 0.837, 19.896], [9.095, 2.669, 25.476], [6.654, 2.667, 25.531], [2.554, 0.914, 25.112], [6.334, 0.917, 23.713], [7.26, 1.287, 20.248], [7.801, 4.416, 25.105], [3.323, 4.274, 21.362], [1.405, 9.663, 25.537], [10.468, 2.666, 24.008], [9.057, 0.923, 23.52], [0.939, 9.714, 20.197], [3.558, 0.854, 21.406], [7.721, 9.482, 21.37], [2.182, 0.931, 19.78], [0.265, 1.713, 12.212], [2.554, 7.913, 25.114], [0.762, 9.809, 18.046], [0.904, 2.602, 20.136], [5.216, 6.167, 24.004], [6.33, 4.417, 23.714], [7.801, 7.916, 25.106], [2.455, 8.336, 19.579], [5.852, 2.673, 19.851], [3.807, 0.917, 23.526], [2.315, 9.722, 21.717], [6.654, 6.167, 25.53], [3.847, 9.669, 25.484], [8.885, 7.814, 21.413], [3.806, 7.921, 23.527], [3.524, 8.058, 21.345], [7.804, 0.917, 25.104], [1.083, 0.916, 23.722], [10.47, 9.664, 24.007], [10.155, 6.137, 21.894], [8.972, 4.568, 21.416], [10.233, 8.065, 19.896], [5.217, 2.666, 24.005], [9.887, 2.671, 21.802], [2.215, 2.569, 21.755], [8.59, 9.546, 17.922], [1.081, 4.417, 23.727], [1.407, 6.164, 25.544], [3.85, 6.167, 25.48], [10.181, 9.653, 21.898], [6.655, 9.667, 25.532], [3.301, 9.817, 17.032], [4.874, 9.731, 21.825], [9.052, 4.423, 23.521], [3.803, 4.421, 23.524], [9.096, 6.166, 25.485], [4.848, 4.677, 20.098], [1.082, 7.911, 23.725], [9.926, 0.708, 17.305], [5.216, 9.668, 24.008], [6.412, 6.016, 19.93], [4.848, 2.853, 18.095], [6.332, 7.918, 23.715], [7.384, 4.085, 20.144], [10.103, 4.215, 19.723], [6.879, 5.769, 16.147], [9.268, 7.573, 18.138], [3.938, 4.85, 17.828], [1.593, 3.387, 13.918], [7.541, 9.257, 16.094], [10.085, 0.354, 13.68], [5.958, 5.8, 17.973], [0.549, 6.755, 17.498], [5.107, 0.532, 12.549], [2.683, 3.358, 16.219], [1.255, 8.288, 15.585], [4.709, 0.83, 19.673], [4.034, 1.496, 14.8], [6.241, 9.618, 19.72], [4.116, 3.516, 14.541], [0.734, 2.367, 18.049], [7.729, 4.544, 14.781], [0.027, 6.483, 15.259], [6.021, 9.281, 17.47], [2.092, 3.405, 11.382], [9.167, 8.573, 12.81], [0.737, 7.512, 11.254], [4.573, 8.579, 16.009], [8.756, 2.107, 14.144], [8.524, 5.54, 17.546], [9.639, 3.863, 17.766], [7.585, 6.156, 21.668], [5.058, 4.74, 15.754], [1.307, 7.018, 13.429], [3.19, 1.368, 17.792], [6.274, 7.533, 15.442]]}, "structure_after_r2SCAN": {"cell_angstrom": [10.5, 10.5, 31.0], "elements": "O O O O O Si Si O O O O O O O Si O O Si O O O Si Si Si Si O O Si O O O Si O Si O O O O O O O Si O O O Si O Si O O Si Si O O Si O Si O O Si Si O O O Si O Si O O Si O Si O O O O Hf Hf O Hf Hf O O O O O O O O Hf O O Hf Hf O Hf O Hf Hf O O O Hf O Hf Hf O Hf O Hf O O O O Hf O Hf Hf O Hf O Hf O Hf O O O O O O O O O O O O O O O Hf Hf Hf O O O O Zr Zr Dy O Zr Dy O O O O O O O Dy Zr O O Dy O O O Dy Zr O O Zr O O O Dy O", "tags": "000100001100000111100001011101001111100100100110101111101101001110011110211212212211111222212122211111211222112122121222111211122212112221212112111111111111111111111111111111111", "positions_angstrom": [[8.595, 2.858, 5.456], [7.49, 2.323, 7.766], [4.572, 2.184, 8.05], [2.116, 8.724, 10.471], [8.938, 7.068, 8.707], [7.246, 3.088, 6.357], [4.482, 1.883, 6.461], [7.182, 4.684, 6.639], [5.906, 9.963, 14.722], [3.272, 0.677, 9.89], [0.291, 10.341, 8.12], [3.583, 8.041, 6.004], [9.866, 8.601, 6.414], [5.073, 6.066, 6.568], [10.054, 2.414, 6.058], [3.534, 5.078, 10.12], [3.348, 8.101, 14.084], [4.528, 1.65, 9.559], [4.541, 2.827, 10.64], [5.875, 2.416, 5.777], [7.478, 7.368, 6.605], [3.532, 6.531, 6.608], [8.811, 2.454, 8.688], [5.69, 10.276, 11.112], [6.568, 6.095, 7.142], [8.782, 3.636, 9.753], [10.106, 4.124, 12.127], [5.217, 0.688, 13.95], [2.935, 6.519, 8.128], [1.161, 9.264, 13.012], [10.207, 0.818, 5.72], [3.209, 9.513, 6.591], [4.747, 9.118, 10.468], [0.798, 2.971, 12.242], [0.531, 1.172, 15.404], [8.501, 7.129, 15.775], [9.01, 1.132, 9.594], [2.65, 5.409, 5.794], [6.499, 6.269, 8.763], [5.942, 2.229, 13.914], [4.184, 0.282, 6.216], [2.167, 3.931, 6.335], [1.057, 5.837, 9.851], [8.343, 9.506, 8.233], [10.048, 2.59, 7.668], [7.742, 6.639, 9.736], [7.531, 3.518, 12.136], [9.527, 10.202, 9.13], [3.96, 4.242, 12.724], [0.786, 3.398, 5.632], [1.754, 8.072, 13.858], [1.028, 2.712, 15.323], [9.588, 9.29, 10.507], [5.893, 0.848, 9.917], [3.515, 3.91, 11.207], [2.064, 4.099, 7.969], [3.284, 9.529, 9.786], [-0.037, 3.887, 15.742], [1.741, 9.798, 5.996], [8.713, 4.18, 11.259], [8.673, 8.107, 7.438], [3.147, 9.31, 8.194], [8.377, 5.74, 10.935], [7.306, 7.908, 10.611], [8.236, 8.886, 11.479], [3.262, 2.797, 5.93], [2.335, 5.307, 9.04], [8.933, 10.054, 15.389], [8.341, 1.848, 17.291], [7.495, 2.888, 13.655], [7.203, 10.096, 11.711], [0.245, 10.005, 6.53], [3.456, 2.205, 25.184], [4.558, 2.187, 21.423], [2.826, 5.732, 21.383], [1.014, 2.205, 25.244], [8.474, 0.28, 21.118], [2.164, 3.954, 24.819], [8.664, 7.454, 23.23], [1.751, 7.832, 17.29], [10.075, 5.703, 23.72], [8.705, 9.209, 25.18], [4.906, 7.186, 20.011], [2.129, 3.503, 19.276], [3.332, 6.68, 16.751], [7.511, 7.082, 19.248], [9.786, 0.397, 19.594], [8.704, 2.208, 25.183], [6.263, 2.206, 25.237], [2.163, 0.454, 24.818], [5.944, 0.456, 23.419], [6.96, 0.845, 19.971], [7.41, 3.956, 24.811], [3.045, 3.815, 21.057], [1.014, 9.202, 25.243], [10.077, 2.206, 23.714], [8.666, 0.462, 23.226], [0.647, 9.272, 19.914], [3.24, 0.415, 21.094], [7.415, 9.043, 21.074], [1.886, 0.493, 19.475], [0.244, 1.524, 12.073], [2.163, 7.453, 24.82], [0.489, 9.37, 17.781], [0.609, 2.165, 19.846], [4.825, 5.706, 23.71], [5.94, 3.956, 23.42], [7.41, 7.455, 24.812], [2.155, 7.877, 19.315], [5.572, 2.245, 19.554], [3.416, 0.456, 23.232], [2.003, 9.287, 21.434], [6.264, 5.707, 25.236], [3.457, 9.208, 25.19], [8.573, 7.373, 21.104], [3.415, 7.46, 23.233], [3.237, 7.628, 21.038], [7.413, 0.456, 24.81], [0.692, 0.455, 23.428], [10.079, 9.204, 23.713], [9.829, 5.68, 21.607], [8.658, 4.113, 21.118], [9.963, 7.611, 19.629], [4.826, 2.206, 23.711], [9.554, 2.21, 21.523], [1.895, 2.124, 21.47], [8.34, 9.164, 17.654], [0.69, 3.957, 23.433], [1.016, 5.704, 25.251], [3.459, 5.706, 25.187], [9.862, 9.212, 21.607], [6.264, 9.207, 25.238], [3.07, 9.401, 16.803], [4.552, 9.296, 21.535], [8.661, 3.962, 23.228], [3.412, 3.96, 23.23], [8.705, 5.705, 25.192], [4.581, 4.242, 19.817], [0.692, 7.45, 23.431], [9.67, 0.314, 17.083], [4.825, 9.207, 23.714], [6.126, 5.616, 19.656], [4.635, 2.456, 17.807], [5.941, 7.457, 23.421], [7.093, 3.65, 19.847], [9.817, 3.776, 19.454], [6.662, 5.446, 15.92], [9.022, 7.182, 17.853], [3.688, 4.468, 17.591], [1.524, 3.136, 13.789], [7.352, 8.896, 15.78], [9.992, 0.108, 13.484], [5.693, 5.451, 17.717], [0.289, 6.362, 17.192], [4.895, 0.344, 12.417], [2.468, 3.02, 16.096], [1.018, 7.934, 15.336], [4.41, 0.41, 19.363], [3.885, 1.184, 14.744], [5.961, 9.198, 19.409], [3.905, 3.214, 14.383], [0.439, 1.972, 17.78], [7.59, 4.185, 14.669], [-0.209, 6.104, 14.953], [5.819, 8.869, 17.182], [2.001, 3.334, 11.251], [8.974, 8.466, 12.812], [0.634, 7.482, 11.136], [4.366, 8.17, 15.782], [8.562, 1.779, 13.893], [8.263, 5.179, 17.356], [9.339, 3.472, 17.486], [7.278, 5.716, 21.384], [4.84, 4.419, 15.571], [1.127, 6.667, 13.211], [2.968, 0.975, 17.488], [6.055, 7.18, 15.151]]}, "notes_on_the_results": {"known_limit": "Where our DFT code holds a lanthanide's 4f shell in the core, it uses pslibrary's PAW files with an added f projector. That projector was set by agreement with VASP, so a repeat in VASP isn't wholly independent. "}, "run_times": ["melt and quench of 2 cells with the learned potential PET-MAD, 64 runs (177 atoms): 2,281 to 5,021 s each on 4 vCPUs (AMD EPYC, Intel Xeon).", "r²SCAN relaxation in our DFT code, 128 runs (177 atoms): 111 to 1,542 s each on 16 vCPUs (AMD EPYC, Intel Xeon).", "HSE06 single point in our DFT code, 4 runs (177 atoms): 526 to 774 s each on 16 vCPUs (AMD EPYC)."]}